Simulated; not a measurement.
{"formula": "Zn(HSO4)2", "space_group": "P2_1/c", "property": "dielectric response", "method": {"name": "r²SCAN perturbation theory, at 0 K", "program": "dft"}, "notes": ["Harmonic stretches of bonds to H lie several per cent above the real ones.", "Any group that turns in the real crystal, and would add to the static permittivity, is held here in one orientation.", "The indices and the reflectance, at normal incidence, hold well below the gap and above the vibrations, and the polarisability is by Clausius and Mossotti's relation. A single permittivity is a mean over directions, and the single index and the reflectance follow from the mean electronic permittivity. The principal indices are listed lowest first, and the birefringence is their spread.", "Tensors have x along a and y in the plane of a and b, and a Born tensor is that of the atom at its site's listed position, with a row for each direction of the field. An element's sites are numbered in the structure's order.", "The listed frequencies are harmonic, at Γ and transverse, with each degenerate set given once. Stability away from Γ wasn't calculated.", "The remaining notes are on the crystal's structure and ground state.", "The gap in r²SCAN is typically 20 to 30% too narrow, by our tests."], "structure": {"cell": {"a": 4.888, "b": 8.324, "c": 8.061, "beta": 117.83}, "sites": [["Zn", "2a", 0, 0, 0], ["H", "4e", 0.4257, 0.018, 0.6481], ["S", "4e", 0.3296, 0.6785, 0.2778], ["O", "4e", 0.0664, 0.6278, 0.3027], ["O", "4e", 0.3029, 0.6522, 0.7208], ["O", "4e", 0.3175, 0.5869, 0.1063], ["O", "4e", 0.3737, 0.1469, 0.0585]], "relaxed_in": "r²SCAN", "starting_structure": "a calculated one from the Materials Project"}, "values": {"static_permittivity": 5.86, "electronic_permittivity": 2.5, "ionic_permittivity": 3.37, "refractive_index": 1.58, "principal_refractive_indices": [1.55, 1.583, 1.609], "birefringence": 0.06, "reflectance_below_the_gap": 0.051, "electronic_polarisability_Å3_per_formula_unit": 11.5, "static_permittivity_tensor": [[6.46, 0, 0.42], [0, 6.5, 0], [0.42, 0, 4.63]], "electronic_permittivity_tensor": [[2.5, 0, 0.02], [0, 2.59, 0], [0.02, 0, 2.41]], "born_charges_e": [{"site": "Zn", "mean": 2.58, "tensor": [[2.75, -0.2, -0.23], [-0.15, 2.55, -0.18], [0.34, 0.16, 2.44]]}, {"site": "H", "mean": 0.72, "tensor": [[0.6, 0.38, 0.22], [0.47, 1.16, 0.4], [0.06, 0.03, 0.4]]}, {"site": "S", "mean": 3.64, "tensor": [[3.71, -0.08, 0.14], [0.01, 3.91, -0.26], [-0.32, -0.46, 3.32]]}, {"site": "O1", "mean": -1.42, "tensor": [[-2.13, -0.49, 0.31], [-0.53, -1.09, 0.23], [0.44, 0.28, -1.04]]}, {"site": "O2", "mean": -1.59, "tensor": [[-0.98, 0.12, -0.16], [0.25, -2.62, -0.45], [-0.03, -0.64, -1.16]]}, {"site": "O3", "mean": -1.23, "tensor": [[-1.0, 0.46, 0.26], [0.49, -1.52, -0.31], [0.3, -0.36, -1.18]]}, {"site": "O4", "mean": -1.41, "tensor": [[-1.58, -0.33, -0.65], [-0.37, -1.11, -0.32], [-0.61, -0.34, -1.55]]}], "infrared_active_frequencies_cm-1": [61, 96, 104, 121, 125, 134, 144, 164, 165, 184, 205, 234, 239, 254, 287, 409, 424, 428, 429, 560, 560, 567, 568, 606, 615, 638, 645, 888, 899, 1056, 1073, 1135, 1183, 1205, 1215, 1272, 1317, 3184, 3254], "permittivity_that_each_adds": [0.01, 0.26, 0.07, 0.33, 0.13, 0.17, 0.16, 0.45, 0.0, 0.24, 0.16, 0.15, 0.01, 0.15, 0.18, 0.0, 0.01, 0.04, 0.01, 0.01, 0.0, 0.09, 0.03, 0.02, 0.01, 0.01, 0.08, 0.06, 0.04, 0.07, 0.03, 0.03, 0.1, 0.13, 0.0, 0.0, 0.04, 0.04, 0.01], "other_optical_frequencies_cm-1": [57, 91, 93, 120, 137, 147, 156, 168, 195, 220, 230, 284, 398, 417, 425, 446, 560, 570, 573, 577, 600, 610, 641, 666, 900, 919, 1067, 1098, 1157, 1175, 1178, 1229, 1301, 1360, 3181, 3226], "highest_polar_longitudinal_frequency_cm-1": 3272}, "ground_state": {"method": "r²SCAN", "program": "dft", "energy_above_hull_meV_per_atom": 0, "magnetic_order": "none"}, "notes_on_the_results": {"notes": ["Of the 3.37 that the ions add to the mean permittivity, 0.45 comes from the vibration at 164 cm⁻¹ (kinetic energy 55% O and 41% Zn) and 0.33 from that at 121 cm⁻¹ (45% O, 40% Zn and 16% S). The lowest vibration that adds 0.1 or more is at 96 cm⁻¹ (86% O and 13% Zn), and adds 0.26. The polar vibrations' mean frequency, weighted by what each adds and taken over inverse squares, is 167 cm⁻¹.", "The lowest optical vibration's kinetic energy is 69% O and 30% S, and the highest one's 94% H.", "The structure's symmetry forbids piezoelectricity."], "on_the_method": {"known_error": "In our tests against measurements, in r²SCAN, electronic permittivities of main-group and closed-shell compounds were typically 4% too high (65 crystals), and static ones under 20 were 4% off (85, mostly measured at room temperature), but no tested crystal was molecular or hydrogen-bonded."}}, "run_times": {"this_property": ["r²SCAN DFPT Γ-point phonons, permittivity and Born charges with their ground state (26 atoms, 36 k-points, further k-points of its own for the field's response): 44 s on 16 vCPUs (AMD EPYC)."]}}